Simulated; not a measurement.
{"formula": "La6Ir2Se3S", "space_group": "C2/m", "property": "Mössbauer parameters", "of": {"nucleus": "193Ir"}, "method": {"name": "r²SCAN+rVV10", "program": "dft", "known_error": "These runs use's own PAW data, which differ from the ground state's."}, "notes": ["Spin–orbit coupling is left out, which can move the gradients at and beside Ir. In our tests it moved some heavy elements' by next to nothing, and Bi's in Bi₂Se₃ by over half."], "structure": {"cell": {"a": 18.788, "b": 4.191, "c": 8.74, "beta": 105.81}, "sites": [["La", "4i", 0.1677, 0, 0.608], ["La", "4i", 0.1728, 0, 0.0717], ["La", "4i", 0.4897, 0, 0.2492], ["Ir", "4i", 0.334, 0, 0.1677], ["Se", "2a", 0, 0, 0], ["Se", "4i", 0.3397, 0, 0.6606], ["S", "2c", 0, 0, 0.5]], "relaxed_in": "r²SCAN+rVV10", "starting_structure": "a calculated one from the Alexandria database"}, "values": {"sites": {"Ir": {"isomer_shift_mm_per_s": 3.88, "quadrupole_splitting_mm_per_s": -1.84, "Vzz_1e21_V_per_m2": -11.4, "asymmetry": 0.56, "Vzz_axis": "at 73° to its shortest bond (to La)"}}}, "ground_state": {"method": "r²SCAN+rVV10", "program": "dft", "energy_above_hull_meV_per_atom": 5, "magnetic_order": "none"}, "notes_on_the_results": {"notes": ["The parameters are for atoms at rest. Velocities are for the γ ray of 73 keV. The splitting has the sign of eQVzz, for the ground level's tabulated quadrupole moment Q of +751 mb (Stone, IAEA, INDC(NDS)-0833, 2021).", "By Löwdin's projections in the DFT code, Ir's d orbitals hold 8.14 electrons, and dxy + dx²−y² − (dxz + dyz)/2 − dz² is −0.02, with z along the axis of Vzz. These counts move charge from anions to cations, so they compare only between sites with like neighbours, and to about 0.03 electron. A positive imbalance makes Vzz more positive, but uneven p orbitals, which aren't counted, often outweigh it.", "The isomer shift is against Ir metal, from the density at the nucleus by a straight line that is fitted to the measured shifts of 7 sites. So few sites make the known error itself unsure, and five of them are complex ions, which we calculated in salts of our own choice."]}, "run_times": {"this_property": ["r²SCAN+rVV10 single point with electric field gradients (12 atoms, 600 k-points): 5.2 min on 4 vCPUs (Intel Xeon).", "r²SCAN+rVV10 single point with electric field gradients on a coarser k-mesh as a check (12 atoms, 288 k-points): 68 s on 4 vCPUs (Intel Xeon).", "r²SCAN+rVV10 single point (12 atoms, 288 k-points): 32 s on 16 vCPUs (AMD EPYC).", "Together these used 34 vCPU-minutes."]}}